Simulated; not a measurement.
{"formula": "Ca6As3O2", "space_group": "I4/mmm", "property": "magnetic ground state among collinear orders", "method": {"name": "r²SCAN", "program": "dft", "known_error": "On metals with no moment on V to Ni or in an f shell in our tests, it told rightly whether a magnet has a net moment or is an antiferromagnet in 4 of 7, gave moments to 7 of 18 that have no magnetic order, and made weak magnets' moments several times too large. Its competing phases and elements may have used any of our builds. Put on one zero, their energies agreed within 0.13 meV per atom in nine of ten, but about one magnetic run in fifty ended in another state."}, "structure": {"cell": {"a": 4.585, "c": 23.429}, "sites": [["Ca", "4e", 0, 0, 0.3037], ["Ca", "8g", 0, 0.5, 0.083], ["As", "2a", 0, 0, 0], ["As", "4e", 0, 0, 0.1755], ["O", "4e", 0, 0, 0.3996]], "relaxed_in": "r²SCAN", "starting_structure": "a calculated one from the Alexandria database"}, "values": {"magnetic_order": "none", "kind_of_order_is_decided_in_this_method": true, "net_moment_μB_per_formula_unit": 0.0}, "ground_state": {"method": "r²SCAN", "program": "dft", "energy_above_hull_meV_per_atom": 81}, "notes_on_the_results": {"notes": ["No lower state came from starting with parallel or opposed spins. The first, coarse run had moments, which died in the relaxation."]}}